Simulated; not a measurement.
{"formula": "Ba2MgSbAs", "space_group": "Cmc2_1", "property": "spin–orbit splittings at the band edges", "method": {"name": "r²SCAN with spin–orbit coupling", "program": "dft", "known_error": "In our tests on 11 semiconductors with no atom heavier than tellurium, r²SCAN's split-off energies were typically 5% under the measured ones (in Carrier and Wei, arXiv:cond-mat/0403409), while its gaps are usually too narrow, and its spin splittings have had only one test against measurement (Sakano et al., arXiv:1205.3005)."}, "notes": ["The bands, and so the gap, were made self-consistent with spin–orbit coupling, with no atom moved.", "Coordinates of k are in the reciprocal axes of the conventional cell.", "The remaining notes are on the crystal's structure and ground state.", "Without spin–orbit coupling, a narrow gap in r²SCAN+rVV10 of a compound of Sb, Te, Hg or Tl can be too wide as well as too narrow.", "With spin–orbit coupling a gap in r²SCAN+rVV10 is usually too narrow, so it needn't be nearer the real one than the gap without."], "structure": {"cell": {"a": 4.781, "b": 18.314, "c": 7.948}, "sites": [["Ba", "4a", 0, 0.0312, 0], ["Ba", "4a", 0, 0.1958, 0.2936], ["Mg", "4a", 0, 0.4087, 0.1375], ["Sb", "4a", 0, 0.1695, 0.723], ["As", "4a", 0, 0.4449, 0.7957]], "relaxed_in": "r²SCAN+rVV10", "starting_structure": "a calculated one from the Open Quantum Materials Database"}, "values": {"r²SCAN_gap_without_the_coupling_eV": 1.15, "r²SCAN_gap_with_the_coupling_eV": 1.04, "valence_top_at": "Γ", "conduction_bottom_at": "zone-boundary point k = (0, 1, 0)", "valence_spin_splitting_meV": 0, "valence_spin_splitting_coefficient_α_eV_Å": 0.22, "conduction_spin_splitting_meV": 0, "conduction_spin_splitting_coefficient_α_eV_Å": 0.06}, "ground_state": {"method": "r²SCAN+rVV10", "program": "dft", "energy_above_hull_meV_per_atom": 30, "magnetic_order": "none"}, "notes_on_the_results": {"notes": ["Without the coupling, the valence edge at Γ has three levels within 127 meV. With it, the second pair of levels there lies 84 meV lower than the first, and the third 381 meV lower. The closest fit to one threefold level has a split-off energy of 327 meV. That doesn't count as a value, since without the coupling another level lies 476 meV lower, and the coupling here may be strong enough to mingle the two.", "Without the coupling, the conduction edge isn't a threefold level that lies clear of the other bands, so it gets no split-off energy.", "Spins at the valence edge: the band's two branches lie within 1 meV of each other. Near Γ they part by 2αk, with a linear coefficient α of 0.22 eV Å along [1 0 0], 0.10 along [0 1 0], and next to nothing at right angles to both. The spins keep mostly to one axis, along [0 1 0]. Their component along it makes up 95% of their squared length, with each direction of k weighted by its splitting squared. But the spin–orbit field that splits the branches keeps less to one axis than the spins do, since they follow it more fully along some axes than along others. The field's share, which is the largest α² over the sum of α² along α's three principal axes, is 84%, and counts as the overall share. Rashba's pattern makes up 29% of the spins' squared length, with the same weights.", "Spins at the conduction edge: the band's two branches lie within 1 meV of each other. Near the zone-boundary point k = (0, 1, 0) they part by 2αk, with a linear coefficient α of 0.06 eV Å along [1 0 0] and next to nothing across it. The spins keep mostly to one axis, along [0 1 0]. Their component along it makes up 94% of their squared length, with each direction of k weighted by its splitting squared. Rashba's pattern makes up 74% of the spins' squared length, with the same weights."]}, "run_times": {"this_property": ["r²SCAN single point, 2 runs (10 atoms): 14 s (36 k-points) and 31 s (144 k-points) on 4 vCPUs (AMD EPYC).", "r²SCAN single point with band energies (10 atoms, 36 k-points, bands at 62 k-points): 15 s on 16 vCPUs (AMD EPYC).", "r²SCAN single point with band energies, 3 runs (10 atoms, 36 k-points): from 14 s (bands at 8 k-points) to 22 s (bands at 17 k-points) on 4 vCPUs (AMD EPYC), summing to 51 s.", "r²SCAN+SOC single point with band energies (10 atoms, 36 k-points, with a search for the band edges over many further k-points): 73 s on 16 vCPUs (AMD EPYC).", "Together these used 30 vCPU-minutes."]}}